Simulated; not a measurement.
{"title": "Later ligand exchange, on hydroxylated wurtzite ZnO(0001), with 5.6 bridging OH per nm²: first GaMe₃ binds at O–H and loses Me as CH₄; and in this step the grafted group loses Me as CH₄ to another O–H", "sort": "later ligand exchange", "process": "Steps of this sort occur in a precursor's half-cycle of atomic layer deposition. These molecules and this surface are one of many combinations that were calculated for comparison, and need not be a working process.", "equation": "O–H* + O–GaMe₂* → (O)₂GaMe* + CH₄", "notation": "A star marks what is bound to the surface. The atoms before a grafted atom count the surface's hydrogens that its ligands have taken, and it may be bonded to more. Me is methyl.", "surface": "hydroxylated wurtzite ZnO(0001), with 5.6 bridging OH per nm², carrying the product of O–H* + GaMe₃ → O–GaMe₂* + CH₄. Its Ga atom is bonded to one O and one OH of the face's own", "molecules": ["GaMe₃, trimethylgallium (TMGa)", "CH₄, methane"], "series": [{"series": "on several surfaces: first GaMe₃ binds at X–H and loses Me as CH₄; and in this step the grafted group loses Me as CH₄ to another X–H", "what_changes": "the surface", "here": "hydroxylated wurtzite ZnO(0001), with 5.6 bridging OH per nm²"}, {"series": "on hydroxylated wurtzite ZnO(0001), with 5.6 bridging OH per nm²: first MMe₃ binds at O–H and loses Me as CH₄; and in this step the grafted group loses Me as CH₄ to another O–H", "what_changes": "the central atom M", "here": "Ga"}, {"series": "on hydroxylated wurtzite ZnO(0001), with 5.6 bridging OH per nm²: first GaL₃ binds at O–H and loses L as HL; and in this step the grafted group loses L as HL to another O–H", "what_changes": "the ligand L", "here": "Me"}, {"series": "on hydroxylated wurtzite ZnO(0001), with 5.6 bridging OH per nm²: GaMe₃ loses one Me after another, the first as it arrives from the gas", "what_changes": "the number of ligands already lost", "here": 1}], "method": {"slab": "The slab was cut from the bulk crystal, with 4 bilayers, of which the lowest 2 are held. It has one OH for every two top Zn, at places that were sought with the learned potential PET-MAD and ranked in r²SCAN+rVV10. Its back has H on half of the O, which fills its bands. The cell has r²SCAN+rVV10's own lattice constants. The slab is undoped, so the field of the crystal's spontaneous polarisation isn't screened by carriers. For this record DFT relaxed all but the 54 held atoms of the slab's 122 (GaZn₄₈C₂H₁₇O₅₄), in a periodic cell of 11.17 by 11.17 Å at 120° (1.08 nm²) that is 27.5 Å high.", "dft": "Plane-wave PAW DFT in our DFT code, with a cutoff of 540 eV (around which the plane waves fade out), the Γ point alone, Gaussian smearing of 0.01 eV and a dipole correction. Each gas is one molecule in a box, at the same cutoff. Structures were converged on r²SCAN+rVV10's own forces, to 0.03 eV/Å unless a doubt says otherwise, by our optimiser, in which a learned potential only chooses the next point. Each energy is then a single point with a search for lower electronic states, magnetic ones included. The values in HSE06-D3(BJ), rev-vdW-DF2, RPBE and ωB97M-V are such single points on r²SCAN+rVV10's structures, and not those methods' own minima or saddles. RPBE has no dispersion term, so can put a state that dispersion binds, as it does a large adsorbed molecule, far too high.", "search": "Paths were searched with the potential PET-MAD (PET-MAD-S 1.6, learned from r²SCAN without spin), with D3(BJ) added. From 10 choices of reacting atoms it relaxed 224 poses with the bonds half made, tried to climb from 34 of them to saddles, and drove the bonds from 20 other starts, and found 39 paths, repeats included. The choices were of these sorts: at an OH bonded to one Ga and one Zn, with that group's own hydrogen; at an OH bonded to three Zn, with that group's own hydrogen; at an OH bonded to two Zn, with that group's own hydrogen; at an OH bonded to one Ga and one Zn, with the proton of a neighbour, an OH bonded to two Zn. A second learned potential made 169 further searches for saddles. The path that is given began as the second potential's proposal. 6 of the lowest paths were then tried in DFT. The record gives one that runs downhill from the gas if there is one, and otherwise the lowest, preferring those without side reactions. Each saddle has a negative curvature in DFT, and was followed down on both sides. A lower path, or another reaction altogether, may exist.", "zero_point_terms": "They are harmonic, from the vibrations of 16 atoms at and around the reacting bonds, with all the others held. Each is for r²SCAN+rVV10's own states, and needn't suit a method whose value is between others.", "warnings": "The optimiser's points go through the program's interface for dynamics, which can warn of a trajectory's energy whenever the search jumps to an unrelated structure. A real change of electronic state at a given structure shows against its single point, and is then listed as a doubt."}, "known_errors": ["This sort of step missed our check against measurements. Against 4 measured apparent activation energies, of silanes with silica's OH and of water with Al–CH₃, with zero-point terms added, r²SCAN+rVV10 was off by 0.27 eV on average (31% of their mean size), and too low in 2. On the same structures the error was 0.26 eV (30%) in HSE06-D3(BJ), 0.28 eV (33%) in rev-vdW-DF2, 0.48 eV (56%) in RPBE. Of 5 differences over 0.3 eV between those cases, r²SCAN+rVV10 had the right sign in 3, and was off by 0.45 eV (55%) on average. One reference was measured in supercritical CO₂, and one is our slope through two measured rates. No barrier of a metal precursor, or on a nitride, was checked. As a rough test of energies, one molecule's ligand exchanges in r²SCAN+rVV10 released this share of a whole cycle's measured heat, which includes the film's condensation: 72% for Al₂O₃.", "In 97 random steps of this kind, searched with one potential, a second search with twice the tries found a path more than 0.1 eV lower, or one with no barrier, in 16, where barriers averaged 0.9 eV. Three slower ones hadn't ended, and neither search can find a mechanism that wasn't among its routes.", "On our structures, mostly of non-metals, VASP's single points repeated 133 of r²SCAN+rVV10's barriers to 0.008 eV on average (1% of their mean size), and 159 reaction energies to 0.012 eV (1%). A finer k-mesh moved such values by under 0.01 eV on average (under 1%), and by 0.17 eV at most.", "Energies are electronic ones, extrapolated to no smearing, with no zero-point, thermal or entropy terms and no spin–orbit coupling. They hold for this slab and coverage, and the slab's size wasn't varied for this case."], "doubts": ["Some of these results are doubtful; see the notes after them."], "reacting_bonds": {"site_and_mechanism": "at an OH bonded to two Zn, with that group's own hydrogen", "bonds_to_form": ["H110–C115", "Ga114–O105"], "bonds_to_break": ["O105–H110", "Ga114–C115"]}, "outcome": "Three saddles were found on the path.", "values": [{"quantity": "barrier", "definition": "The energy of saddle 3 less that of intermediate 2. It's the path's largest rise from a minimum to a later saddle.", "eV": {"r²SCAN+rVV10": 1.09, "HSE06-D3(BJ)": 1.18, "rev-vdW-DF2": 1.1, "RPBE": 1.24, "ωB97M-V": 1.29}, "agreement": "The slab's 4 methods with dispersion span 0.20 eV, or 18% of r²SCAN+rVV10's value.", "zero_point_term_to_add_eV": {"r²SCAN+rVV10": -0.11}}, {"quantity": "reverse barrier, out of an earlier well", "definition": "The energy of saddle 1 less that of intermediate 2. It's the largest such rise on the way back from the path's end. Intermediate 2 comes before the step's own change is complete, and from the path's end back to it the largest rise is only 0.86 eV in r²SCAN+rVV10.", "eV": {"r²SCAN+rVV10": 0.96, "HSE06-D3(BJ)": 0.92, "rev-vdW-DF2": 0.88, "RPBE": 0.9, "ωB97M-V": 1.01}, "agreement": "The slab's 4 methods with dispersion span 0.13 eV, or 14% of r²SCAN+rVV10's value.", "zero_point_term_to_add_eV": {"r²SCAN+rVV10": -0.02}}, {"quantity": "reaction energy", "definition": "The energy of the products apart less that of the surface before the step. It's negative where the step releases energy. The surface after was relaxed from this path's end, and may not be in its lowest form.", "eV": {"r²SCAN+rVV10": 0.36, "HSE06-D3(BJ)": 0.5, "rev-vdW-DF2": 0.32, "RPBE": 0.01, "ωB97M-V": 0.45}, "agreement": "The slab's 4 methods with dispersion agree on the sign, and span 0.18 eV, or 50% of r²SCAN+rVV10's value.", "zero_point_term_to_add_eV": {"r²SCAN+rVV10": -0.05}}, {"quantity": "reaction energy before anything leaves", "definition": "The energy of the path's end less that of the surface before the step.", "eV": {"r²SCAN+rVV10": 0.03, "HSE06-D3(BJ)": 0.18, "rev-vdW-DF2": 0.1, "RPBE": 0.19, "ωB97M-V": 0.12}, "agreement": "The slab's 4 methods with dispersion agree on the sign, and span 0.15 eV.", "zero_point_term_to_add_eV": {"r²SCAN+rVV10": -0.01}}, {"quantity": "desorption energy of what leaves", "definition": "The energy of the products apart less that of the path's end. It includes the surface's relaxation afterwards, and no barrier to it was searched for.", "eV": {"r²SCAN+rVV10": 0.33, "HSE06-D3(BJ)": 0.33, "rev-vdW-DF2": 0.23, "RPBE": -0.18, "ωB97M-V": 0.33}, "agreement": "The slab's 4 methods with dispersion agree on the sign, and span 0.10 eV, or 30% of r²SCAN+rVV10's value. RPBE, without dispersion, has the opposite sign to r²SCAN+rVV10.", "zero_point_term_to_add_eV": {"r²SCAN+rVV10": -0.04}}], "rate_constants": {"about": "log₁₀ of rates in s⁻¹ over one saddle at one site, by harmonic transition-state theory. Each takes its method's energies, and r²SCAN+rVV10's quantum vibrations of the atoms that the zero-point terms cover, with those under 50 cm⁻¹ raised to that. The spread is that of the methods with dispersion. It isn't the whole error, since tunnelling, other paths, anharmonic motion and the other atoms' entropy are left out. None is given where a barrier is too low for the theory, or from a molecule that the method binds by under 3kT. They haven't been checked against measurements, and aren't rates of growth or etching.", "tables": [{"of": "From intermediate 2 over saddle 3.", "rates": [{"celsius": 100, "log10_per_second": {"r²SCAN+rVV10": -1.1, "HSE06-D3(BJ)": -2.2, "rev-vdW-DF2": -1.2, "RPBE": -3.0, "ωB97M-V": -3.8}, "spread_in_decades": 2.7}, {"celsius": 200, "log10_per_second": {"r²SCAN+rVV10": 1.7, "HSE06-D3(BJ)": 0.9, "rev-vdW-DF2": 1.6, "RPBE": 0.2, "ωB97M-V": -0.4}, "spread_in_decades": 2.1}, {"celsius": 300, "log10_per_second": {"r²SCAN+rVV10": 3.6, "HSE06-D3(BJ)": 2.8, "rev-vdW-DF2": 3.5, "RPBE": 2.3, "ωB97M-V": 1.8}, "spread_in_decades": 1.8}, {"celsius": 400, "log10_per_second": {"r²SCAN+rVV10": 4.8, "HSE06-D3(BJ)": 4.2, "rev-vdW-DF2": 4.7, "RPBE": 3.8, "ωB97M-V": 3.3}, "spread_in_decades": 1.5}]}, {"of": "Backwards from intermediate 2 over saddle 1.", "rates": [{"celsius": 100, "log10_per_second": {"r²SCAN+rVV10": -0.5, "HSE06-D3(BJ)": 0.0, "rev-vdW-DF2": 0.6, "RPBE": 0.3, "ωB97M-V": -1.2}, "spread_in_decades": 1.8}, {"celsius": 200, "log10_per_second": {"r²SCAN+rVV10": 2.2, "HSE06-D3(BJ)": 2.6, "rev-vdW-DF2": 3.1, "RPBE": 2.8, "ωB97M-V": 1.7}, "spread_in_decades": 1.4}, {"celsius": 300, "log10_per_second": {"r²SCAN+rVV10": 4.0, "HSE06-D3(BJ)": 4.3, "rev-vdW-DF2": 4.7, "RPBE": 4.5, "ωB97M-V": 3.5}, "spread_in_decades": 1.2}, {"celsius": 400, "log10_per_second": {"r²SCAN+rVV10": 5.2, "HSE06-D3(BJ)": 5.4, "rev-vdW-DF2": 5.8, "RPBE": null, "ωB97M-V": 4.8}, "spread_in_decades": 1.0}]}]}, "notes": ["Where two minima follow each other on the path, the saddle between them wasn't located. They can differ in conformation or in bonding.", "A separate search over sites and conformers found no product of this equation alone that lies more than 0.05 eV below this path's."], "states": {"about": "All of these are r²SCAN+rVV10's, unless a key names another method. An atom's number is its place in the cell, and a bonded neighbour is any atom within about 1.3 times the sum of the covalent radii, which at a saddle can be a mere contact. Energies count from the surface before the step, with any arriving gas far away. An imaginary wavenumber is from DFT's curvature along a direction that the optimiser's model gave, so its size is a lower limit. Stiff vibrations are the harmonic ones above 1300 cm⁻¹, of the atoms around the reacting bonds alone. A slab's gap and edges are those of the whole thin slab at its k-points, surface states and underside included, so they aren't the material's own. Where a molecule has no bound empty level, its LUMO is a state of its box. The dipole is the whole cell's, and is positive where its positive end is on top.", "in_order": [{"state": "the surface before the step", "is": "a minimum", "energy_eV": 0.0, "lengths_Å": {"H110–C115": 5.09, "Ga114–O105": 4.72, "O105–H110": 0.96, "Ga114–C115": 1.98}, "bonded_neighbours_Å": {"O105": "H110 0.96, Zn94 2.06, Zn99 2.07", "H110": "O105 0.96", "Ga114": "O103 1.89, O106 1.98, C119 1.97, C115 1.98", "C115": "H117 1.09, H116 1.09, H118 1.10, Ga114 1.98"}, "bader_charges_e": {"O105": -1.24, "H110": 0.54, "Ga114": 1.57, "C115": -0.4}, "gap_eV": {"r²SCAN+rVV10": 1.6, "HSE06-D3(BJ)": 2.82}, "band_edges_from_the_vacuum_eV": {"r²SCAN+rVV10": {"highest_filled": -5.37, "lowest_empty": -3.78}, "HSE06-D3(BJ)": {"highest_filled": -6.13, "lowest_empty": -3.31}}, "dipole_e_Å": -0.34}, {"state": "the path's start", "is": "a minimum", "energy_eV": 0.13, "lengths_Å": {"H110–C115": 5.47, "Ga114–O105": 4.02, "O105–H110": 0.96, "Ga114–C115": 1.98}, "other_bonds_since_the_reactants": "Zn99–O105 parted"}, {"state": "saddle 1", "is": "a saddle", "energy_eV": 0.76, "lengths_Å": {"H110–C115": 4.75, "Ga114–O105": 3.8, "O105–H110": 0.96, "Ga114–C115": 2.54}, "angles_deg": {"O105–H110–C115": 113, "Ga114–C115–H110": 156, "H110–O105–Ga114": 100, "C115–Ga114–O105": 142}, "imaginary_wavenumber_per_cm": 50, "bonded_neighbours_Å": {"O105": "H110 0.96, Zn94 1.91", "H110": "O105 0.96", "Ga114": "O103 1.77, O106 1.90, C119 1.95, Zn97 3.03", "C115": "H118 1.09, H117 1.09, H116 1.10, Zn97 2.04"}, "bader_charges_e": {"O105": -1.25, "H110": 0.54, "Ga114": 1.64, "C115": -0.43}, "gap_eV": {"r²SCAN+rVV10": 1.51, "HSE06-D3(BJ)": 2.61}, "dipole_e_Å": -0.41, "other_bonds_since_the_reactants": "Zn97–C115 formed, and Zn95–O103, Zn97–O103 and Zn99–O105 parted"}, {"state": "intermediate 1", "is": "a minimum", "energy_eV": 0.49, "lengths_Å": {"H110–C115": 4.7, "Ga114–O105": 3.88, "O105–H110": 0.96, "Ga114–C115": 3.0}, "other_bonds_since_the_reactants": "Zn97–C115 formed, and Zn95–O103 and Zn97–O103 parted"}, {"state": "saddle 2", "is": "a saddle", "energy_eV": 0.65, "lengths_Å": {"H110–C115": 4.71, "Ga114–O105": 3.05, "O105–H110": 0.96, "Ga114–C115": 3.73}, "angles_deg": {"O105–H110–C115": 141, "Ga114–C115–H110": 157, "H110–O105–Ga114": 113, "C115–Ga114–O105": 133}, "imaginary_wavenumber_per_cm": 64, "bonded_neighbours_Å": {"O105": "H110 0.96, Zn94 2.08, Zn99 2.11", "H110": "O105 0.96", "Ga114": "O103 1.73, O106 1.89, C119 1.94", "C115": "H117 1.09, H118 1.09, H116 1.10, Zn97 1.99"}, "bader_charges_e": {"O105": -1.24, "H110": 0.54, "Ga114": 1.62, "C115": -0.35}, "gap_eV": {"r²SCAN+rVV10": 1.44, "HSE06-D3(BJ)": 2.42}, "dipole_e_Å": -0.21, "other_bonds_since_the_reactants": "Zn97–C115 formed, and Zn95–O103 and Zn97–O103 parted"}, {"state": "intermediate 2", "is": "a minimum", "energy_eV": -0.2, "lengths_Å": {"H110–C115": 5.4, "Ga114–O105": 1.97, "O105–H110": 0.96, "Ga114–C115": 4.62}, "bonded_neighbours_Å": {"O105": "H110 0.96, Ga114 1.97, Zn99 2.03", "H110": "O105 0.96", "Ga114": "O103 1.81, O106 1.89, O105 1.97, C119 1.95", "C115": "H118 1.09, H117 1.09, H116 1.10, Zn97 1.99"}, "bader_charges_e": {"O105": -1.27, "H110": 0.56, "Ga114": 1.73, "C115": -0.34}, "gap_eV": {"r²SCAN+rVV10": 1.42, "HSE06-D3(BJ)": 2.39}, "dipole_e_Å": -0.23, "other_bonds_since_the_reactants": "Zn94–O103 and Zn97–C115 formed, and Zn94–O105, Zn95–O103 and Zn97–O103 parted"}, {"state": "intermediate 3", "is": "a minimum", "energy_eV": -0.01, "lengths_Å": {"H110–C115": 2.2, "Ga114–O105": 1.89, "O105–H110": 0.97, "Ga114–C115": 4.42}, "other_bonds_since_the_reactants": "Zn91–C115, Zn99–O106 and Zn102–O103 formed, and Zn91–O108, Zn95–O103, Zn97–O103, Zn99–O105 and Zn102–O106 parted"}, {"state": "saddle 3", "is": "a saddle", "energy_eV": 0.9, "lengths_Å": {"H110–C115": 1.34, "Ga114–O105": 1.83, "O105–H110": 1.31, "Ga114–C115": 4.12}, "angles_deg": {"O105–H110–C115": 161, "Ga114–C115–H110": 21, "H110–O105–Ga114": 135, "C115–Ga114–O105": 26}, "imaginary_wavenumber_per_cm": 1157, "bonded_neighbours_Å": {"O105": "Ga114 1.83, Zn94 1.91", "H110": "C115 1.34", "Ga114": "O105 1.83, O103 1.86, O106 2.01, C119 1.95", "C115": "H117 1.09, H116 1.10, H118 1.10, H110 1.34, Zn91 2.28"}, "bader_charges_e": {"O105": -1.28, "H110": 0.43, "Ga114": 1.72, "C115": -0.38}, "gap_eV": {"r²SCAN+rVV10": 1.41, "HSE06-D3(BJ)": 2.44}, "dipole_e_Å": -0.39, "other_bonds_since_the_reactants": "Zn91–C115, Zn99–O106 and Zn102–O103 formed, and Zn95–O103, Zn97–O103, Zn99–O105 and Zn102–O106 parted"}, {"state": "the path's end", "is": "a minimum", "energy_eV": 0.03, "lengths_Å": {"H110–C115": 1.09, "Ga114–O105": 1.87, "O105–H110": 4.74, "Ga114–C115": 4.63}, "bonded_neighbours_Å": {"O105": "Ga114 1.87, Zn94 2.02, Zn91 2.16, Zn99 2.22", "H110": "C115 1.09", "Ga114": "O105 1.87, O103 1.87, O106 1.97, C119 1.95", "C115": "H117 1.09, H118 1.09, H110 1.09, H116 1.09"}, "bader_charges_e": {"O105": -1.31, "H110": 0.0, "Ga114": 1.7, "C115": -0.06}, "gap_eV": {"r²SCAN+rVV10": 1.56, "HSE06-D3(BJ)": 2.77}, "dipole_e_Å": -0.17, "other_bonds_since_the_reactants": "Zn91–O105, Zn99–O106 and Zn102–O103 formed, and Zn95–O103, Zn97–O103 and Zn102–O106 parted"}, {"state": "the surface after the step", "is": "a minimum", "lengths_Å": {"Ga114–O105": 1.87}, "stiff_vibrations_per_cm": [1456, 1460, 3031, 3113, 3118, 3797], "bonded_neighbours_Å": {"O105": "Ga114 1.87, Zn94 2.03, Zn91 2.14, Zn99 2.22", "Ga114": "O103 1.87, O105 1.87, O106 1.97, C119 1.95"}, "bader_charges_e": {"O105": -1.32, "Ga114": 1.7}, "gap_eV": {"r²SCAN+rVV10": 1.53, "HSE06-D3(BJ)": 2.74}, "band_edges_from_the_vacuum_eV": {"r²SCAN+rVV10": {"highest_filled": -5.1, "lowest_empty": -3.57}, "HSE06-D3(BJ)": {"highest_filled": -5.86, "lowest_empty": -3.12}}, "dipole_e_Å": -0.21, "other_bonds_since_the_reactants": "Zn91–O105, Zn99–O106 and Zn102–O103 formed, and Zn95–O103, Zn97–O103 and Zn102–O106 parted"}, {"state": "the leaving gas", "is": "a molecule of CH₄", "lengths_Å": {"H110–C115": 1.09}, "bonded_neighbours_Å": {"H110": "C115 1.09", "C115": "H117 1.09, H116 1.09, H118 1.09, H110 1.09"}, "bader_charges_e": {"H110": -0.01, "C115": 0.02}, "homo_lumo_gap_eV": {"r²SCAN+rVV10": 9.74, "HSE06-D3(BJ)": 10.18}}]}, "structures": {"about": "Positions in Å of the reacting groups and the atoms that hold them, with the vacuum along +z. The slab is periodic in its plane, so two bonded atoms may be printed a cell apart. The minima and saddles are r²SCAN+rVV10's.", "the path's start": "Zn91 0.83 1.42 15.42; Zn94 0.84 4.80 15.57; Zn97 3.80 -0.14 15.33; Zn99 -2.01 3.25 15.02; O103 -0.22 9.46 16.63; O105 0.37 4.74 17.41; O106 -1.34 6.78 17.28; H110 1.09 4.75 18.05; Ga114 -0.92 8.48 18.12; C115 2.88 -0.40 18.46; H116 2.87 0.68 18.26; H117 2.55 -0.55 19.49; H118 2.13 -0.87 17.81; C119 0.54 8.12 19.38", "saddle 1": "Zn91 0.80 1.40 15.39; Zn94 0.86 4.77 15.54; Zn97 3.65 -0.14 15.64; Zn99 -1.96 3.31 15.00; O103 0.62 8.90 17.19; O105 0.20 4.62 17.33; O106 -1.48 6.65 17.33; H110 0.84 4.46 18.03; Ga114 -0.74 8.22 18.09; C115 3.11 0.32 17.56; H116 2.49 1.18 17.27; H117 3.82 0.74 18.27; H118 2.42 -0.34 18.10; C119 -1.07 8.27 20.00", "saddle 2": "Zn91 0.79 1.38 15.36; Zn94 0.76 4.72 15.42; Zn97 3.64 -0.05 15.65; Zn99 -1.79 3.36 15.34; O103 0.88 7.57 17.40; O105 -0.47 3.90 16.89; O106 -1.92 6.31 17.31; H110 -0.11 3.19 17.43; Ga114 -0.31 6.63 18.23; C115 3.52 0.19 17.62; H116 3.03 1.12 17.91; H117 4.52 0.18 18.07; H118 2.94 -0.63 18.06; C119 -0.37 5.91 20.03", "saddle 3": "Zn91 0.77 1.54 15.69; Zn94 0.93 4.72 15.40; Zn97 3.54 -0.07 14.93; Zn99 -1.93 3.38 15.42; O103 -0.49 6.83 16.87; O105 0.81 4.23 17.24; O106 -2.09 4.39 17.15; H110 1.12 2.97 17.35; Ga114 -0.49 5.31 17.93; C115 1.71 1.84 17.75; H116 2.66 2.31 18.01; H117 1.17 1.64 18.68; H118 1.97 0.84 17.35; C119 -0.81 5.49 19.85", "the path's end": "Zn91 0.60 1.71 15.67; Zn94 0.79 4.69 15.39; Zn97 3.52 -0.04 14.99; Zn99 -1.88 3.36 15.48; O103 -0.35 6.45 16.78; O105 -0.06 3.46 16.75; O106 -2.57 4.62 17.11; H110 2.61 -0.37 17.52; Ga114 -0.72 4.90 17.76; C115 3.64 -0.32 17.88; H116 4.15 0.52 17.40; H117 3.62 -0.13 18.95; H118 4.16 -1.25 17.68; C119 -0.58 4.92 19.70"}, "notes_on_the_results": {"doubts": ["The step draws O103 and O105, which are to hold Ga114, from 5.6 to 3.0 Å apart. Its energies include any strain of that, and may be far lower at a closer pair."]}, "run_times": ["search for the lowest product with the learned potential PET-MAD and D3(BJ), 2 runs (122 to 127 atoms): 273 to 424 s each on 16 vCPUs (AMD EPYC, Intel Xeon).", "first guesses at the step's saddles with the learned potential PET-MAD and D3(BJ), 2 runs (122 to 127 atoms): 559 to 708 s each on 16 vCPUs (AMD EPYC).", "relaxations with a learned potential, and not DFT, 2 runs (117 to 122 atoms): 10 to 58 s each on one shared H100.", "checks of the proposed structures with the learned potential PET-MAD and D3(BJ), 3 runs (122 to 127 atoms): 41 to 246 s each on 8 vCPUs (AMD EPYC, Intel Xeon).", "r²SCAN+rVV10 relaxation in our DFT code, with the learned potential PET-MAD choosing the steps, 11 runs (114 to 122 atoms): 33 to 179 s each on 16 vCPUs (AMD EPYC, Intel Xeon).", "r²SCAN+rVV10 single point in our DFT code, with a search for lower electronic states, 20 runs (114 to 122 atoms): 41 to 188 s each on 16 vCPUs (AMD EPYC, Intel Xeon).", "r²SCAN+rVV10 relaxation of a molecule in our DFT code, with the learned potential PET-MAD choosing the steps, 3 runs (5 to 13 atoms): 17 to 44 s each on 8 vCPUs (AMD EPYC, Intel Xeon).", "r²SCAN+rVV10 single point of a molecule in our DFT code, with a search for lower electronic states, 3 runs (5 to 13 atoms): 21 to 37 s each on 8 vCPUs (AMD EPYC).", "search for the step's paths with the learned potential PET-MAD and D3(BJ) (122 atoms): 11,027 s on 16 vCPUs (AMD EPYC).", "searches for saddles and their ends with a learned potential, and not DFT, 3 runs (122 atoms): 27 to 380 s each on one shared H100.", "turning groups about their bonds, with no energies: 2 s on 4 vCPUs (Intel Xeon).", "r²SCAN+rVV10 search for saddles and their ends in our DFT code, with the learned potential PET-MAD choosing the steps (122 atoms): 4,646 s on 16 vCPUs (Intel Xeon).", "rev-vdW-DF2 single point of a molecule in our DFT code, with a search for lower electronic states (5 atoms): 46 s on 8 vCPUs (AMD EPYC).", "RPBE single point of a molecule in our DFT code, with a search for lower electronic states (5 atoms): 29 s on 8 vCPUs (AMD EPYC).", "HSE06-D3(BJ) single point of a molecule in our DFT code, with a search for lower electronic states (5 atoms): 24 s on 8 vCPUs (Intel Xeon).", "ωB97M-V single point of a molecule in our DFT code, with a search for lower electronic states (5 atoms): 94 s on 8 vCPUs (AMD EPYC).", "rev-vdW-DF2 single point in our DFT code, with a search for lower electronic states (122 atoms): 118 s on 16 vCPUs (Intel Xeon).", "RPBE single point in our DFT code, with a search for lower electronic states (122 atoms): 104 s on 16 vCPUs (Intel Xeon).", "HSE06-D3(BJ) single point in our DFT code, with a search for lower electronic states (122 atoms): 14 s on one H100.", "ωB97M-V single point in our DFT code, with a search for lower electronic states (122 atoms): 26 s on one H100.", "rev-vdW-DF2 single points on 6 structures in our DFT code, with a search for lower electronic states (122 atoms): 325 s on 16 vCPUs (Intel Xeon).", "RPBE single points on 6 structures in our DFT code, with a search for lower electronic states (122 atoms): 408 s on 16 vCPUs (Intel Xeon).", "HSE06-D3(BJ) single points on 6 structures in our DFT code, with a search for lower electronic states (122 atoms): 187 s on one H100.", "ωB97M-V single points on 6 structures in our DFT code, with a search for lower electronic states (122 atoms): 155 s on one H100.", "r²SCAN+rVV10 force constants by finite differences in our DFT code, 7 runs (117 to 122 atoms): 476 to 1,297 s each on 16 vCPUs (AMD EPYC, Intel Xeon 6975P-C).", "r²SCAN+rVV10 force constants by finite differences in our DFT code (5 atoms): 138 s on 8 vCPUs (Intel Xeon)."]}